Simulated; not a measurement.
{"formula": "LaPt2B", "space_group": "P6_222", "property": "surface energy and work function", "of": {"face": "(1 0 -1 0)", "termination": "half a plane of LaB, with 2 Pt at 0.74 Å beneath it as cut"}, "method": {"name": "r²SCAN on a slab", "program": "dft", "known_error": "In our r²SCAN tests, work functions were 0.2 eV too low on average and up to 0.7 (37 faces of 16 crystals), and five elements' mean surface energies within 21% of measurement; compounds' are untested."}, "notes": ["The surface stress is rough: in our test on one face of a metal, it went from 0.8 to 1.9 N/m with the mesh and the thickness.", "The cut leaves half of one plane on each side, and a face that ends in a whole plane can have very different values.", "The slab is bare and stoichiometric. A learned potential (PET-OMat) chose its cut and starting positions, from which r²SCAN relaxed it. A reconstruction may have been missed, and no other thickness was tried.", "The values leave out spin–orbit coupling."], "structure": {"cell": {"a": 5.553, "c": 7.978}, "sites": [["La", "3c", 0.5, 0, 0], ["Pt", "6i", 0.1544, 0.3088, 0], ["B", "3d", 0.5, 0, 0.5]], "relaxed_in": "r²SCAN", "starting_structure": "a measured one from the Crystallography Open Database", "slab": {"atoms": 72, "thickness_A": 14.4, "surface_cell": {"a": 7.98, "b": 11.11, "gamma": 90.0}}}, "values": {"surface_energy_J_per_m2": 1.5, "work_function_eV": 3.58, "tensile_surface_stress_averaged_over_directions_N_per_m": 1.1, "outer_atoms_move_out_from_slab_middle_A": {"La": -0.13, "B": -0.19}}, "ground_state": {"method": "r²SCAN", "program": "dft", "energy_above_hull_meV_per_atom": 0, "magnetic_order": "none"}, "notes_on_the_results": {"notes": ["The cut breaks 20.3 La–Pt (3.14 to 3.32 Å), 9.0 La–B (3.08 Å), 6.8 Pt–Pt (2.97 Å), 4.5 La–La (3.84 Å) and 4.5 Pt–B (2.13 Å) bonds per nm², for the two new faces together.", "Another cut of this face gives 1.52 J/m², as the mean of its two sides.", "Another cut of this face gives 1.39 J/m², as the mean of its two sides."]}, "run_times": {"this_property": ["The learned potential PET-OMat, first guess at the structure, which DFT may not use (12 atoms): 8 s on 4 vCPUs (AMD EPYC).", "The learned potential PET-OMat, screening and relaxations of candidate slabs, 4 runs (at most 112 atoms): from 55 s (1 face) to 3.2 min (13 faces) on 16 vCPUs, summing to 7.2 min.", "r²SCAN relaxation in a fixed cell, 6 runs (cell with vacuum): from 63 s (24 atoms, 49 k-points, 6 steps) to 4.4 min (72 atoms, 20 k-points, 5 steps) on 16 vCPUs (AMD EPYC), summing to 13 min.", "r²SCAN single point, 7 runs: from 50 s (24 atoms, 100 k-points, cell with vacuum) to 4.0 min (72 atoms, 35 k-points, cell with vacuum) on 16 vCPUs (AMD EPYC), summing to 13 min.", "r²SCAN single point, 4 runs: from 44 s (12 atoms, 900 k-points) to 2.8 min (24 atoms, 540 k-points) on 4 vCPUs, summing to 7.2 min.", "Together these used 9.4 vCPU-hours.", "These runs were for 6 cuts of its faces together."]}}